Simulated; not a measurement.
{"formula": "ScMgCuAu", "space_group": "F-43m", "property": "plasma frequency and Fermi velocity", "method": {"name": "r²SCAN", "program": "The DFT code and BoltzTraP2 26.3.1", "known_error": "In our tests on 28 metals, its plasma frequencies missed the measured ones by 13% in the median and were mostly too high, most of all in the magnets Fe and FeSn, at 1.7 and 2.6 times the measured."}, "notes": ["BoltzTraP2 interpolated the bands from 256 irreducible k-points. The sums over the Fermi surface are at 300 K, without spin–orbit coupling. The plasma frequency is Drude's, unscreened. All electrons are taken to have one mean free path λ, which isn't calculated. Correlations that make electrons heavier are left out."], "values": {"plasma_frequency_eV": 5.98, "rms_fermi_velocity_1e5_m_per_s": 6.77, "resistivity_times_mean_free_path_1e-16_ohm_m2": 9.61}, "structure": {"cell": {"a": 6.507}, "sites": [["Sc", "4a", 0, 0, 0], ["Mg", "4b", 0.5, 0.5, 0.5], ["Cu", "4c", 0.25, 0.25, 0.25], ["Au", "4d", 0.75, 0.75, 0.75]], "relaxed_in": "r²SCAN", "starting_structure": "a calculated one from the Open Quantum Materials Database"}, "ground_state": {"method": "r²SCAN", "program": "dft", "energy_above_hull_meV_per_atom": 30, "magnetic_order": "none"}, "notes_on_the_results": {"notes": ["On their own k-mesh, these sums have 0.52 states per eV and atom at the Fermi level."]}, "run_times": {"this_property": ["r²SCAN single point with band energies, 5 runs (4 atoms, 9×9×9 k-mesh): from 8 s (bands at 45 k-points) to 19 s (bands at 320 k-points) on 4 vCPUs (AMD EPYC), summing to 67 s.", "BoltzTraP2, band interpolation and Boltzmann transport, 3 runs (4 atoms, 4 bands): from 13 s (45 irreducible k-points) to 15 s (104 irreducible k-points) on 4 vCPUs (AMD EPYC), summing to 42 s.", "Together these used 7.3 vCPU-minutes."]}}